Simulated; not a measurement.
{"material": "amorphous HfSiO₄", "defect": "Co in place of Si", "method": "These results are calculated by density functional theory, in the hybrid HSE06 unless a key names another functional. The film is modelled by 6 periodic cells, with no surface, which were chosen from 8 for a low energy, a wide gap and few dangling bonds. First the learned potential PET-MAD-S 1.6 quenched them from the melt at about 70 K/ps, with springs to keep hot anions from pairing. r²SCAN then aged each by keeping whichever of over 100 local disturbances lowered it, and r²SCAN+rVV10 relaxed it to zero stress. Plain r²SCAN then relaxed its atoms once more. Each site is a random Si atom of a cell. The film only relaxes about the defect, and isn't melted or annealed with it, so an impurity that was there during growth may be bonded otherwise. Our plane-wave PAW DFT code relaxed each charge at fixed volume and spin, first in r²SCAN (500 eV) from distorted starts and from the neighbouring charges' structures, and then in HSE06 (450 eV) from the best of those, at Γ. Spin–orbit coupling and zero-point motion are left out. Charged cells have Kumagai and Oba's correction, and vertical levels that of Gake et al., both in our own code, with the film's dielectric constants from perturbation theory in r²SCAN, at Γ in one to three of its cells.", "known_error": "In our tests, mostly on vacancies, H and main-group guests in oxides and nitrides, a site's thermodynamic level in HSE06 moved by 0.05 eV in VASP at the same structures (root mean square), by 0.2 in a cell four times as large, and by 0.2 with 60% more starts, which moved a mean of six sites by 0.1. Most hardly moved, and a few by 1 eV or more. Those starts moved HSE06's vertical levels by 0.4 eV, and formation energies in both HSE06 and r²SCAN by 0.2, apart from two sites in Si₃N₄. Where we compared them, HSE06's gaps of such cells lay from about 1.5 eV under measured ones (SiO₂ and AlN) to about 1 over (Nb₂O₅), so whether a level near an edge is in a real film's gap isn't settled.", "check_against_measurements": "In HSE06, eleven vertical levels in amorphous oxides were 0.9 eV from measured absorption, photoemission and detrapping energies (root mean square), which misses our bar of 0.6, though an absorption also has the attraction that these leave out. The error in a change was 1.2 eV, against 2.1 for predicting none. HSE06's thermodynamic levels in two silicate glasses failed against redox potentials in melts: under 80% of pairs were in order, and changes were worse than predicting none. A melt compensates each charge and these cells don't, and the errors follow the defect's charge, by about 1 eV for each unit.", "definitions": "A level is the Fermi level at which two relaxed charges are equal in energy, whatever barrier lies between them. A vertical level keeps the atoms of its first charge, and has no attraction between electron and hole. Each method's edges are its own highest filled and lowest empty levels of the same cell with nothing added. They can be tail states, and they and the film's own traps can lie on the miscoordinated atoms that a fast quench leaves. U is the level at which a charge gains an electron less that at which it loses one. It is given only at sites where every carrier is on or beside the defect, and the spin on the Co changes in both steps with no bond between anions made or broken, so its mean needn't be the difference of the mean levels. A carrier counts as spread if under about half of it lies in a sphere of 15 atoms' volume. So small a cell can't hold a shallow, hydrogen-like state. A state with no unpaired electron is spin-restricted. Each method has its own state of each charge, which is the lowest that it found, except that one with a spread carrier has to be 0.7 eV lower to count, and one with a carrier trapped elsewhere 0.5 eV. Charges that weren't tried can be lower, as the film itself can trap further carriers. A bond is any contact within 0.45 Å of the covalent radii's sum that no third atom bridges at over 80°. Formation energies have the Fermi level at the method's own valence edge, and exchange atoms with fcc Co and Si. They leave out what the glass itself gained, where undoing the defect shows a gain. If the Co held all the change, its formal valence would be the charge plus 4. An atom's spin or share is that in its Voronoi cell.", "charges_tried": ["+1", "0", "−1", "−2", "−3"], "site": "2 of 6", "place_angstrom": [7.08, 0.92, 4.85], "bonds_of_the_Si_that_was_there_in_r2scan": "O at 1.60, O at 1.62, O at 1.63, O at 1.64 Å", "the_host_cells_atoms_by_number_of_bonds_in_r2scan": {"Hf": {"5": 3, "6": 8, "7": 5, "8": 2}, "O": {"2": 35, "3": 32, "4": 5}, "Si": {"4": 18}}, "structure_before_relaxing_made_from_the_r2scan_host": {"lattice_angstrom": [[11.216, -0.168, -0.146], [-0.168, 11.274, -0.493], [-0.139, -0.49, 11.715]], "positions_angstrom": {"Hf1": [1.93, 1.25, 8.39], "Hf2": [2.91, 9.06, 1.54], "Hf3": [10.09, 8.39, 4.92], "Hf4": [0.16, 4.84, 1.02], "Hf5": [9.53, 5.81, 10.0], "Hf6": [2.87, 10.13, 9.76], "Hf7": [6.29, 4.38, 2.33], "Hf8": [3.73, 6.86, 9.02], "Hf9": [10.75, 9.46, 1.72], "Hf10": [5.75, 0.67, 1.84], "Hf11": [1.45, 8.65, 7.02], "Hf12": [9.83, 2.53, 3.53], "Hf13": [9.43, 9.12, 8.58], "Hf14": [6.83, 5.53, 8.17], "Hf15": [1.08, 7.36, 10.75], "Hf16": [6.08, 7.21, 0.32], "Hf17": [0.97, 0.13, 5.03], "Hf18": [6.47, 8.53, 9.3], "O19": [9.74, 5.62, 2.14], "O20": [7.27, 0.01, 6.18], "O21": [1.06, 9.47, 5.3], "O22": [1.35, 10.7, 2.19], "O23": [5.61, 6.73, 10.04], "O24": [9.31, 8.12, 2.23], "O25": [11.22, 6.27, -0.28], "O26": [7.49, 9.39, 7.6], "O27": [4.58, 8.04, 1.12], "O28": [2.6, 1.83, 1.89], "O29": [9.45, 2.21, 8.17], "O30": [4.78, 4.81, 3.42], "O31": [7.71, 4.03, 3.76], "O32": [6.89, 4.81, 6.34], "O33": [3.09, 2.79, 7.92], "O34": [0.94, 1.02, 6.74], "O35": [7.64, 3.45, 0.33], "O36": [2.51, 5.75, 4.5], "O37": [10.19, -0.3, 8.95], "O38": [7.93, 9.89, 9.94], "O39": [8.47, 1.25, 4.09], "O40": [7.17, 4.47, 9.86], "O41": [9.7, 3.88, 11.03], "O42": [3.83, 0.64, 9.33], "O43": [7.16, 6.43, 2.04], "O44": [5.62, 9.14, 5.75], "O45": [0.48, 1.97, 9.48], "O46": [6.55, 2.37, 5.43], "O47": [9.89, 2.95, 1.48], "O48": [4.76, 4.96, 8.35], "O49": [11.25, 4.01, 7.08], "O50": [0.69, 6.78, 6.68], "O51": [2.0, 0.77, -0.49], "O52": [8.05, 7.11, 8.97], "O53": [5.71, 2.35, 10.27], "O54": [11.26, 1.35, 3.76], "O55": [1.95, -0.84, 8.53], "O56": [7.51, 0.28, 1.08], "O57": [3.42, 7.96, 6.87], "O58": [9.55, 10.2, 0.39], "O59": [0.28, 7.05, 3.86], "O60": [8.51, 6.8, -0.02], "O61": [8.97, 4.82, 8.13], "O62": [2.76, 0.8, 4.42], "O63": [4.92, 6.66, 5.15], "O64": [4.0, 4.26, 5.93], "O65": [10.4, 7.92, 9.88], "O66": [4.52, 8.95, 9.31], "O67": [2.79, 6.28, 10.58], "O68": [2.41, 8.95, 11.32], "O69": [0.91, 8.43, 1.08], "O70": [9.02, 3.35, 5.86], "O71": [3.8, 10.9, 1.83], "O72": [0.2, 5.91, 9.16], "O73": [5.77, 7.29, 7.58], "O74": [6.1, 0.27, 3.76], "O75": [1.98, 8.13, 9.0], "O76": [10.45, 9.96, 3.64], "O77": [1.57, 5.7, 2.08], "O78": [9.32, 1.36, 10.7], "O79": [4.89, 0.57, -0.14], "O80": [2.42, 5.34, 7.86], "O81": [9.3, 6.49, 4.73], "O82": [10.82, 4.25, 3.93], "O83": [3.54, 2.85, -0.38], "O84": [6.97, 9.04, -0.13], "O85": [8.25, 8.99, 5.14], "O86": [5.72, 2.57, 1.97], "O87": [-0.79, 8.85, 7.06], "O88": [5.74, 5.06, 0.31], "O89": [2.63, 7.98, 3.17], "O90": [1.11, 3.29, 0.37], "Si91": [2.23, 2.15, 0.32], "Si92": [10.29, 5.73, 3.76], "Si93": [9.19, 3.06, 0.0], "Si94": [7.47, 3.69, 5.36], "Si95": [4.91, 7.8, 6.26], "Si96": [8.21, -0.95, 0.35], "Si97": [8.7, 6.79, 1.59], "Si98": [3.6, 4.21, 7.48], "Si99": [6.42, 3.61, 10.97], "Si100": [4.05, 5.35, 4.75], "Si101": [7.13, 9.71, 6.02], "Si102": [10.17, 1.27, 9.29], "Si103": [1.81, 6.64, 3.36], "Si104": [4.61, 1.87, -1.09], "Si105": [2.7, 0.56, 2.85], "Si106": [0.77, 5.55, 7.69], "Si107": [9.69, 3.58, 7.34], "Co108": [7.08, 0.92, 4.85]}}, "gap_in_hse06_ev": 6.01, "gap_in_r2scan_ev": 4.84, "levels": [{"charges": "+1/0", "above_valence_edge_in_hse06_ev": 0.63, "below_conduction_edge_in_hse06_ev": 5.38, "above_valence_edge_in_r2scan_ev": 0.49}, {"charges": "0/−1", "above_valence_edge_in_hse06_ev": 2.27, "below_conduction_edge_in_hse06_ev": 3.74, "above_valence_edge_in_r2scan_ev": 2.05}, {"charges": "−1/−2", "above_valence_edge_in_hse06_ev": 2.31, "below_conduction_edge_in_hse06_ev": 3.7, "above_valence_edge_in_r2scan_ev": 1.84}, {"charges": "−2/−3", "above_valence_edge_in_hse06_ev": 5.09, "below_conduction_edge_in_hse06_ev": 0.92, "above_valence_edge_in_r2scan_ev": 3.98}], "vertical_levels": [{"from_charge": "+1", "to_charge": "0", "above_valence_edge_in_hse06_ev": 1.98, "below_conduction_edge_in_hse06_ev": 4.03}, {"from_charge": "0", "to_charge": "−1", "above_valence_edge_in_hse06_ev": 3.39, "below_conduction_edge_in_hse06_ev": 2.62}, {"from_charge": "−1", "to_charge": "0", "above_valence_edge_in_hse06_ev": 1.12, "below_conduction_edge_in_hse06_ev": 4.89}, {"from_charge": "−1", "to_charge": "−2", "above_valence_edge_in_hse06_ev": 5.46, "below_conduction_edge_in_hse06_ev": 0.55}, {"from_charge": "−2", "to_charge": "−1", "above_valence_edge_in_hse06_ev": 0.69, "below_conduction_edge_in_hse06_ev": 5.32}, {"from_charge": "−2", "to_charge": "−3", "above_valence_edge_in_hse06_ev": 6.3, "below_conduction_edge_in_hse06_ev": -0.29, "notes_on_hse06": ["Here it lies within the conduction band."]}, {"from_charge": "−3", "to_charge": "−2", "above_valence_edge_in_hse06_ev": 3.77, "below_conduction_edge_in_hse06_ev": 2.24}], "u_by_charge_in_hse06_ev": {"0": 1.64, "−1": 0.04, "−2": 2.78}, "states_in_hse06": [{"charge": "+1", "unpaired_electrons": 4, "carriers": "on or beside the defect", "lowest_of_the_charges_tried_at_fermi_levels": "below 0.63 eV", "formation_energy_in_r2scan_ev": 6.74, "correction_included_in_hse06_ev": 0.24, "bonds_of_the_added_Co": "O at 1.65, O at 1.67, O at 1.75, O at 1.76 Å", "atoms_with_most_spin": [{"atom": "Co108", "spin": 2.57}, {"atom": "O74", "spin": 0.44, "from_the_added_atom_angstrom": 1.7, "bonds": "Co at 1.65, Hf at 2.19 Å"}, {"atom": "O39", "spin": 0.41, "from_the_added_atom_angstrom": 1.7, "bonds": "Co at 1.67, Hf at 2.07 Å"}, {"atom": "O20", "spin": 0.27, "from_the_added_atom_angstrom": 1.7, "bonds": "Si at 1.63, Co at 1.75 Å"}], "other_minima": [{"uncorrected_energy_over_this_in_hse06_ev": 0.36, "unpaired_electrons": 0}, {"uncorrected_energy_over_this_in_hse06_ev": 0.4, "unpaired_electrons": 2}], "unpaired_electrons_tried_in_either_method": [0, 2, 4], "starts": {"HSE06": 9, "r²SCAN": 19}, "largest_force_ev_per_angstrom": 0.02, "relaxed_positions_of_atoms_that_moved_over_0.15_angstrom": {"Hf12": [9.78, 2.69, 3.55], "O20": [7.13, 0.04, 6.37], "O39": [8.23, 1.35, 3.87], "O54": [11.06, 1.38, 3.89], "O74": [6.13, -0.03, 3.79], "O85": [8.26, 9.15, 5.13], "O86": [5.78, 2.51, 2.11]}}, {"charge": "0", "unpaired_electrons": 5, "carriers": "on or beside the defect", "lowest_of_the_charges_tried_at_fermi_levels": "above 0.63 eV and below 2.27 eV", "formation_energy_in_r2scan_ev": 7.22, "bonds_of_the_added_Co": "O at 1.72, O at 1.75, O at 1.78, O at 1.80 Å", "atoms_with_most_spin": [{"atom": "Co108", "spin": 3.35}, {"atom": "O74", "spin": 0.51, "from_the_added_atom_angstrom": 1.7, "bonds": "Co at 1.72, Hf at 2.02 Å"}, {"atom": "O39", "spin": 0.43, "from_the_added_atom_angstrom": 1.7, "bonds": "Co at 1.75, Hf at 1.96 Å"}, {"atom": "O46", "spin": 0.29, "from_the_added_atom_angstrom": 1.8, "bonds": "Si at 1.61, Co at 1.80 Å"}], "other_minima": [{"uncorrected_energy_over_this_in_hse06_ev": 0.37, "unpaired_electrons": 3}], "unpaired_electrons_tried_in_either_method": [1, 3, 5], "starts": {"HSE06": 2, "r²SCAN": 14}, "largest_force_ev_per_angstrom": 0.031, "relaxed_positions_of_atoms_that_moved_over_0.15_angstrom": {"O20": [7.29, 0.02, 6.41], "O46": [6.42, 2.52, 5.42], "O74": [6.02, 0.1, 3.72]}}, {"charge": "−1", "unpaired_electrons": 4, "carriers": "on or beside the defect", "lowest_of_the_charges_tried_at_fermi_levels": "above 2.27 eV and below 2.31 eV", "formation_energy_in_r2scan_ev": 9.27, "correction_included_in_hse06_ev": 0.13, "bonds_of_the_added_Co": "O at 1.78, O at 1.84, O at 1.84, O at 1.86 Å", "atoms_with_most_spin": [{"atom": "Co108", "spin": 3.17}, {"atom": "O74", "spin": 0.27, "from_the_added_atom_angstrom": 1.8, "bonds": "Co at 1.78, Hf at 1.93 Å"}, {"atom": "O46", "spin": 0.17, "from_the_added_atom_angstrom": 1.8, "bonds": "Si at 1.58, Co at 1.84 Å"}, {"atom": "O39", "spin": 0.16, "from_the_added_atom_angstrom": 1.9, "bonds": "Co at 1.86, Hf at 1.87 Å"}], "other_minima": [{"uncorrected_energy_over_this_in_hse06_ev": 0.44, "unpaired_electrons": 2}], "unpaired_electrons_tried_in_either_method": [0, 2, 4], "starts": {"HSE06": 2, "r²SCAN": 20}, "largest_force_ev_per_angstrom": 0.023, "relaxed_positions_of_atoms_that_moved_over_0.15_angstrom": {"Hf3": [9.78, 8.31, 4.84], "Hf17": [1.13, 0.11, 5.09], "O20": [7.3, 0.02, 6.42], "O21": [1.64, 9.63, 5.34], "O24": [9.32, 8.1, 2.4], "O28": [2.44, 1.85, 1.79], "O39": [8.35, 1.41, 3.75], "O44": [5.5, 9.2, 5.91], "O46": [6.41, 2.51, 5.41], "O51": [2.02, 0.87, -0.66], "O54": [11.22, 1.17, 3.77], "O56": [7.55, 0.32, 0.91], "O57": [3.41, 7.82, 6.96], "O62": [2.79, 0.94, 4.32], "O74": [6.16, -0.14, 3.55], "O76": [10.64, 9.81, 3.8], "O85": [8.0, 8.93, 5.09], "O87": [-0.79, 8.92, 6.86], "O90": [1.19, 3.42, 0.21], "Co108": [6.93, 0.85, 4.81]}}, {"charge": "−2", "unpaired_electrons": 3, "carriers": "on or beside the defect", "lowest_of_the_charges_tried_at_fermi_levels": "above 2.31 eV and below 5.09 eV", "formation_energy_in_r2scan_ev": 11.11, "correction_included_in_hse06_ev": 0.2, "bonds_of_the_added_Co": "O at 1.86, O at 2.01, O at 2.07, O at 2.10 Å", "atoms_with_most_spin": [{"atom": "Co108", "spin": 2.74}], "unpaired_electrons_tried_in_either_method": [1, 3], "starts": {"HSE06": 1, "r²SCAN": 25}, "largest_force_ev_per_angstrom": 0.017, "relaxed_positions_of_atoms_that_moved_over_0.15_angstrom": {"Hf1": [2.14, 1.23, 8.49], "Hf2": [2.74, 9.03, 1.7], "Hf3": [10.52, 8.0, 5.42], "Hf4": [0.31, 4.96, 1.03], "Hf6": [3.14, 10.25, 10.56], "Hf7": [6.36, 4.53, 2.4], "Hf9": [10.35, 9.79, 2.02], "Hf10": [6.85, 1.18, 3.24], "Hf11": [1.8, 9.28, 7.2], "Hf12": [10.64, 2.08, 3.38], "Hf13": [9.26, 9.06, 8.4], "Hf15": [1.05, 7.28, 10.41], "Hf16": [5.89, 7.19, 0.32], "Hf17": [1.12, -0.26, 5.01], "Hf18": [6.33, 8.57, 9.4], "O20": [11.18, 1.28, 5.2], "O21": [1.14, 9.13, 5.27], "O22": [3.72, 10.73, 1.05], "O24": [9.08, 8.24, 2.33], "O25": [11.26, 6.47, -0.25], "O26": [7.05, 9.61, 7.77], "O27": [4.3, 7.86, 1.06], "O28": [3.0, 1.85, 2.35], "O30": [4.67, 4.81, 3.29], "O31": [7.61, 4.5, 3.91], "O32": [6.79, 4.59, 6.48], "O33": [2.65, 2.89, 7.53], "O34": [1.96, 0.05, 6.84], "O35": [7.99, 3.64, 0.36], "O36": [2.44, 5.6, 4.46], "O37": [9.75, -0.27, 8.72], "O38": [7.76, 9.9, 10.08], "O39": [8.92, 1.28, 3.61], "O40": [7.39, 4.6, 9.9], "O41": [10.03, 3.9, 10.96], "O42": [3.83, 1.6, 9.39], "O44": [6.05, 8.8, 5.48], "O45": [0.44, 1.66, 9.35], "O46": [6.75, 2.31, 4.96], "O47": [10.3, 2.94, 1.35], "O48": [4.64, 4.85, 8.28], "O50": [0.35, 6.77, 6.6], "O51": [2.32, 1.05, -0.08], "O52": [7.92, 7.2, 8.9], "O53": [6.07, 2.42, 10.34], "O54": [11.48, 0.34, 2.85], "O55": [2.39, -0.72, 9.24], "O56": [7.35, 0.0, 1.6], "O57": [3.6, 8.44, 6.67], "O58": [9.38, 10.12, 0.37], "O62": [2.68, -0.48, 3.71], "O64": [4.03, 4.15, 5.8], "O65": [10.28, 7.83, 9.71], "O66": [4.34, 8.77, 9.56], "O67": [2.73, 6.17, 10.43], "O68": [2.03, 8.74, 11.39], "O69": [0.74, 9.02, 1.85], "O71": [4.87, 11.81, 3.15], "O73": [5.62, 7.24, 7.57], "O74": [7.79, -0.42, 5.83], "O75": [1.94, 7.86, 8.67], "O76": [10.28, 9.9, 4.17], "O77": [1.64, 6.04, 1.98], "O79": [5.16, 0.52, -0.67], "O80": [2.38, 5.46, 7.56], "O81": [9.38, 6.36, 4.78], "O82": [10.92, 4.15, 3.65], "O83": [4.14, 2.86, 0.2], "O84": [6.79, 8.97, -0.09], "O85": [8.7, 8.6, 6.32], "O86": [6.34, 2.63, 2.13], "O87": [-0.25, 9.13, 7.42], "O88": [5.89, 5.06, 0.31], "O89": [2.79, 7.95, 3.38], "O90": [1.65, 3.54, 0.76], "Si91": [2.72, 2.35, 0.79], "Si93": [9.47, 3.11, -0.03], "Si96": [7.99, -0.98, 0.5], "Si98": [3.47, 4.21, 7.31], "Si99": [6.71, 3.69, 11.04], "Si101": [7.33, 9.53, 6.16], "Si102": [10.07, 1.22, 9.19], "Si104": [4.88, 2.06, -1.02], "Si105": [3.69, 0.46, 2.82], "Co108": [9.43, 0.32, 5.37]}}, {"charge": "−3", "unpaired_electrons": 2, "carriers": "on or beside the defect", "lowest_of_the_charges_tried_at_fermi_levels": "above 5.09 eV", "formation_energy_in_r2scan_ev": 15.09, "correction_included_in_hse06_ev": 0.82, "bonds_of_the_added_Co": "O at 1.97, O at 2.11, O at 2.12, O at 2.27 Å", "atoms_with_most_spin": [{"atom": "Co108", "spin": 1.96}], "other_minima": [{"uncorrected_energy_over_this_in_hse06_ev": 0.24, "unpaired_electrons": 2}], "unpaired_electrons_tried_in_either_method": [0, 2, 4], "starts": {"HSE06": 2, "r²SCAN": 29}, "largest_force_ev_per_angstrom": 0.02, "relaxed_positions_of_atoms_that_moved_over_0.15_angstrom": {"Hf1": [2.1, 1.25, 8.44], "Hf2": [2.67, 9.07, 1.7], "Hf3": [10.52, 8.0, 5.35], "Hf4": [0.28, 4.95, 1.03], "Hf6": [3.09, 10.27, 10.54], "Hf8": [3.71, 6.86, 8.86], "Hf9": [10.27, 9.77, 1.97], "Hf10": [6.83, 1.04, 3.56], "Hf11": [1.81, 9.3, 7.16], "Hf12": [10.62, 2.09, 3.43], "Hf13": [9.31, 9.0, 8.32], "Hf15": [1.08, 7.27, 10.4], "Hf16": [5.78, 7.13, 0.33], "Hf17": [1.0, -0.24, 4.97], "Hf18": [6.34, 8.62, 9.46], "O20": [11.35, 1.39, 5.17], "O21": [1.16, 9.11, 5.27], "O22": [3.69, 10.75, 1.08], "O24": [9.01, 8.22, 2.29], "O25": [11.29, 6.44, -0.27], "O26": [7.12, 9.62, 7.78], "O27": [4.21, 7.86, 1.06], "O28": [2.93, 1.86, 2.39], "O30": [4.7, 4.79, 3.25], "O31": [7.57, 4.47, 3.93], "O32": [6.81, 4.67, 6.5], "O33": [2.68, 2.89, 7.48], "O34": [1.94, 0.03, 6.83], "O35": [7.91, 3.63, 0.39], "O36": [2.47, 5.61, 4.43], "O37": [9.73, -0.33, 8.87], "O38": [7.35, 10.13, 10.29], "O39": [8.85, 1.46, 3.57], "O40": [7.34, 4.58, 9.91], "O41": [9.97, 3.91, 10.97], "O42": [3.72, 1.67, 9.45], "O43": [7.07, 6.46, 1.93], "O44": [6.02, 8.85, 5.51], "O45": [0.4, 1.64, 9.34], "O46": [6.7, 2.32, 5.15], "O47": [10.28, 2.98, 1.35], "O48": [4.63, 4.87, 8.26], "O50": [0.27, 6.72, 6.58], "O51": [2.27, 1.05, -0.05], "O52": [7.94, 7.24, 8.91], "O53": [6.02, 2.4, 10.34], "O54": [11.37, 0.31, 2.83], "O55": [2.39, -0.69, 9.22], "O56": [7.21, -0.23, 1.93], "O57": [3.59, 8.37, 6.69], "O58": [9.23, 10.16, 0.35], "O62": [2.57, -0.5, 3.67], "O64": [4.06, 4.19, 5.78], "O65": [10.31, 7.82, 9.69], "O66": [4.34, 8.81, 9.54], "O67": [2.77, 6.19, 10.38], "O68": [2.03, 8.75, 11.37], "O69": [0.67, 9.0, 1.74], "O71": [4.73, 11.84, 3.3], "O74": [7.73, -0.41, 5.73], "O75": [1.92, 7.89, 8.65], "O76": [10.29, 9.78, 4.09], "O77": [1.64, 6.01, 1.97], "O79": [5.09, 0.55, -0.66], "O80": [2.36, 5.46, 7.52], "O82": [10.92, 4.17, 3.63], "O83": [4.12, 2.85, 0.26], "O84": [6.77, 8.84, -0.02], "O85": [8.7, 8.63, 6.26], "O86": [6.36, 2.47, 2.32], "O87": [-0.25, 9.12, 7.37], "O89": [2.75, 7.97, 3.35], "O90": [1.62, 3.54, 0.75], "Si91": [2.67, 2.34, 0.83], "Si93": [9.42, 3.12, -0.01], "Si96": [7.8, -1.0, 0.66], "Si98": [3.48, 4.23, 7.28], "Si99": [6.66, 3.68, 11.03], "Si100": [4.03, 5.29, 4.61], "Si101": [7.34, 9.59, 6.13], "Si102": [10.03, 1.19, 9.23], "Si104": [4.81, 2.08, -1.0], "Si105": [3.63, 0.47, 2.86], "Co108": [9.48, 0.42, 5.3]}}]}